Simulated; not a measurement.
{"material": "amorphous Mg₀.₆B₀.₄O₁.₂ on Si", "family": "amorphous insulators on silicon, germanium and other cubic channels", "design": {"channel": "Si", "host": "Mg", "guest": "B", "share": 0.4, "nitrogen": 0}, "what": "one periodic stack of amorphous Mg₀.₆B₀.₄O₁.₂ and Si(001), with two interfaces", "formula": "Mg39B26O94Si88", "method": "A stack is periodic, with two abrupt interfaces on Si(001), and has no native oxide, interlayer, hydrogen or fixed charge. The insulator has just enough extra anions to take the electrons of the faces' cut bonds. The insulator was melted and quenched between the faces by the learned potential PET-MAD, with every mass set to 25 u, under restraints that keep the channel whole, its back bonds free of anions, the anions apart and the film unpolarised. Then r²SCAN relaxed it for up to about eight steps at one k-point, with the channel's inner planes held, and lined up the two sides by the potentials at their atoms. The insulator's edges are medians over 6 cells of the glass alone, which PET-MAD quenched and r²SCAN relaxed. They are from PBE0 with 1/ε∞ of exact exchange, in one snapshot of PET-MAD's zero-point and 300 K vibrations. The channel's edges are HSE06's at r²SCAN's lattice, with the valence edge raised as spin–orbit coupling raises r²SCAN's. The code is our DFT code, but for the channel's lattice and spin–orbit shift and the glass's ε∞, which are VASP's.", "check_against_measurements": {"summary": "This method failed its check, against internal photoemission from one group on 12 channels and photoemission from seven groups on silicon. Between channels, a change in the insulator's conduction edge over the channel's valence edge was 0.68 eV off (root mean square), where 0.5 was allowed and predicting no change gives 0.70. A change of insulator was 0.69 eV off for electrons, against 0.64, and 0.87 for holes, against 0.92. Without silica, both were about twice as far off as predicting no change. Against internal photoemission, the conduction edges of insulators other than silica lay 0.5 eV too low on silicon, on average, and 0.5 eV too high on germanium. Barriers for holes were 0.7 eV too high on average, and Al₂O₃'s and HfO₂'s on silicon 0.9 to 2.3 eV too high. Nine of the alloy channels weren't compared, SiGe among them. The channel's gap, which the barrier for electrons subtracts, is unchecked, as are the density, the permittivity and the bonds.", "properties": {}}, "caveats": ["The potential feels no long-range field, and it sets where the ions near the interface end up, and so the interface's dipole. Melting eight pairs again in r²SCAN moved their mean barriers by up to 0.7 eV, and the standard errors leave that out.", "A stack has a gap if r²SCAN gives it over 0.3 eV at its one k-point. The others are averaged in, and the mean is unsound if they are the majority.", "By our own rule, a cell is partly crystallised if its cations' strongest Bragg peak is over half a perfect crystal's. Glassy ones have 0.15 to 0.4 of it, and some lie between.", "The hybrid's gaps of these glasses can miss those of real films by about 2 eV either way. Silica's is 9.9 eV against a measured 8.9 (Afanas'ev and Stesmans, 2000)."], "against_photoemission": "This very pair wasn't compared. In the check's MgO on Si, the insulator's conduction edge over the channel's valence edge is 0.80 eV below one group's measured value, and the barrier for holes is 0.31 eV above what follows from that group's gap of the insulator. This design may miss by another amount.", "this_stack": {"electron_barrier_ev": 1.735, "hole_barrier_ev": 4.647, "r2scan_gap_at_one_k_point_ev": 1.236}, "mean_of_all_stacks": {"electron_barrier_ev": 1.931, "hole_barrier_ev": 4.452, "percent_with_a_gap": 100.0}, "partly_crystallised": false, "strongest_bragg_peak_of_the_cations": 0.13, "mean_atom_of_the_channel_faces": {"bonds_to_insulator_anions": 2.0, "bonds_to_insulator_cations": 0.0, "bonds_along_the_face": 0.0, "share_with_under_four_bonds": 0.0}, "largest_force_left_ev_angstrom": 0.525, "quench_ps": 13.8, "structure_from_learned_potential": {"lattice_angstrom": [[10.88, 0.0, 0.0], [0.0, 10.88, 0.0], [0.0, 0.0, 31.995]], "sites_fractional": [["Si", 0.9927, 0.9928, 0.4239], ["Si", 0.2872, 0.2687, 0.4315], ["Si", 0.9794, 0.4805, 0.4253], ["Si", 0.2689, 0.7604, 0.4163], ["Si", 0.4714, 0.9699, 0.4243], ["Si", 0.7753, 0.2785, 0.4204], ["Si", 0.4891, 0.488, 0.428], ["Si", 0.7757, 0.7942, 0.4298], ["Si", 0.132, 0.3716, 0.3877], ["Si", 0.3775, 0.1265, 0.3842], ["Si", 0.1223, 0.8757, 0.3803], ["Si", 0.3874, 0.6223, 0.3803], ["Si", 0.6281, 0.3848, 0.382], ["Si", 0.8818, 0.1298, 0.3814], ["Si", 0.6279, 0.8784, 0.3837], ["Si", 0.8731, 0.6333, 0.3866], ["Si", 0.0078, 0.2539, 0.3407], ["Si", 0.2504, 0.0039, 0.3404], ["Si", 0.9983, 0.7481, 0.34], ["Si", 0.2505, 0.4989, 0.3415], ["Si", 0.5039, 0.2512, 0.341], ["Si", 0.7509, 0.005, 0.3405], ["Si", 0.5073, 0.752, 0.3395], ["Si", 0.7521, 0.5091, 0.3406], ["Si", 0.125, 0.125, 0.2975], ["Si", 0.375, 0.375, 0.2975], ["Si", 0.125, 0.625, 0.2975], ["Si", 0.375, 0.875, 0.2975], ["Si", 0.625, 0.125, 0.2975], ["Si", 0.875, 0.375, 0.2975], ["Si", 0.625, 0.625, 0.2975], ["Si", 0.875, 0.875, 0.2975], ["Si", 0.0, 0.0, 0.255], ["Si", 0.25, 0.25, 0.255], ["Si", 0.0, 0.5, 0.255], ["Si", 0.25, 0.75, 0.255], ["Si", 0.5, 0.0, 0.255], ["Si", 0.75, 0.25, 0.255], ["Si", 0.5, 0.5, 0.255], ["Si", 0.75, 0.75, 0.255], ["Si", 0.125, 0.375, 0.2125], ["Si", 0.375, 0.125, 0.2125], ["Si", 0.125, 0.875, 0.2125], ["Si", 0.375, 0.625, 0.2125], ["Si", 0.625, 0.375, 0.2125], ["Si", 0.875, 0.125, 0.2125], ["Si", 0.625, 0.875, 0.2125], ["Si", 0.875, 0.625, 0.2125], ["Si", 0.0, 0.25, 0.17], ["Si", 0.25, 0.0, 0.17], ["Si", 0.0, 0.75, 0.17], ["Si", 0.25, 0.5, 0.17], ["Si", 0.5, 0.25, 0.17], ["Si", 0.75, 0.0, 0.17], ["Si", 0.5, 0.75, 0.17], ["Si", 0.75, 0.5, 0.17], ["Si", 0.125, 0.125, 0.1275], ["Si", 0.375, 0.375, 0.1275], ["Si", 0.125, 0.625, 0.1275], ["Si", 0.375, 0.875, 0.1275], ["Si", 0.625, 0.125, 0.1275], ["Si", 0.875, 0.375, 0.1275], ["Si", 0.625, 0.625, 0.1275], ["Si", 0.875, 0.875, 0.1275], ["Si", 0.0003, 0.0005, 0.0833], ["Si", 0.2419, 0.2551, 0.0846], ["Si", 0.9987, 0.5027, 0.0841], ["Si", 0.2472, 0.7505, 0.0835], ["Si", 0.5008, 0.0022, 0.0854], ["Si", 0.7434, 0.2525, 0.0843], ["Si", 0.5014, 0.5022, 0.0839], ["Si", 0.7475, 0.7488, 0.085], ["Si", 0.1171, 0.3788, 0.0393], ["Si", 0.3699, 0.1271, 0.0452], ["Si", 0.1195, 0.8699, 0.0384], ["Si", 0.3776, 0.6279, 0.0414], ["Si", 0.6213, 0.3771, 0.0389], ["Si", 0.8693, 0.1286, 0.0429], ["Si", 0.6242, 0.8748, 0.0429], ["Si", 0.8681, 0.6224, 0.0416], ["Si", 0.9689, 0.268, 0.9982], ["Si", 0.2717, 0.9819, 0.0018], ["Si", 0.967, 0.7625, 0.9967], ["Si", 0.2666, 0.4891, 0.9999], ["Si", 0.4639, 0.2734, 0.0014], ["Si", 0.7683, 0.9802, 0.0012], ["Si", 0.4821, 0.7739, 0.9985], ["Si", 0.766, 0.4825, 0.9956], ["O", 0.2848, 0.6182, 0.8137], ["O", 0.4298, 0.4591, 0.5657], ["O", 0.3877, 0.3799, 0.4375], ["Mg", 0.3735, 0.8357, 0.5723], ["O", 0.7307, 0.7582, 0.8982], ["O", 0.2405, 0.0435, 0.957], ["O", 0.5625, 0.2118, 0.6447], ["Mg", 0.1526, 0.5903, 0.5837], ["O", 0.2122, 0.3652, 0.7347], ["Mg", 0.7595, 0.5238, 0.8185], ["O", 0.0968, 0.1315, 0.7006], ["O", 0.2793, 0.2102, 0.4782], ["O", 0.0781, 0.1222, 0.5539], ["Mg", 0.7912, 0.4824, 0.687], ["Mg", 0.3941, 0.0786, 0.777], ["B", 0.4775, 0.0328, 0.8568], ["O", 0.2244, 0.1084, 0.7947], ["O", 0.9916, 0.7018, 0.9509], ["B", 0.9734, 0.6069, 0.772], ["O", 0.8923, 0.3613, 0.5665], ["O", 0.361, 0.3765, 0.9887], ["B", 0.5531, 0.6978, 0.8102], ["Mg", 0.5756, 0.5971, 0.9139], ["B", 0.6318, 0.8786, 0.6036], ["Mg", 0.0734, 0.3088, 0.6886], ["Mg", 0.2682, 0.5325, 0.7587], ["O", 0.7247, 0.5443, 0.9515], ["Mg", 0.5649, 0.2991, 0.8298], ["Mg", 0.6652, 0.0533, 0.7734], ["O", 0.5356, 0.8079, 0.6078], ["O", 0.9376, 0.8608, 0.5418], ["Mg", 0.2646, 0.2882, 0.7967], ["O", 0.4128, 0.3767, 0.8114], ["O", 0.7231, 0.7816, 0.4771], ["B", 0.3309, 0.3758, 0.5688], ["O", 0.6864, 0.5692, 0.5423], ["O", 0.2141, 0.4148, 0.5738], ["Mg", 0.3986, 0.5115, 0.849], ["Mg", 0.9968, 0.8749, 0.8344], ["Mg", 0.7937, 0.9298, 0.5109], ["O", 0.4885, 0.7922, 0.7907], ["O", 0.9788, 0.4656, 0.6899], ["B", 0.4033, 0.5722, 0.5896], ["Mg", 0.0304, 0.9643, 0.5829], ["O", 0.8694, 0.3762, 0.984], ["Mg", 0.8589, 0.6139, 0.9144], ["Mg", 0.2144, 0.0183, 0.847], ["O", 0.3784, 0.8808, 0.9904], ["Mg", 0.424, 0.1742, 0.516], ["Mg", 0.3649, 0.1271, 0.9249], ["O", 0.3499, 0.9885, 0.6177], ["Mg", 0.0775, 0.099, 0.7596], ["O", 0.841, 0.4492, 0.8736], ["B", 0.0274, 0.5137, 0.6544], ["O", 0.7004, 0.3693, 0.7953], ["Mg", 0.903, 0.1808, 0.5548], ["O", 0.6464, 0.4109, 0.7236], ["O", 0.8769, 0.3771, 0.44], ["O", 0.0094, 0.2957, 0.6264], ["Mg", 0.0954, 0.087, 0.9225], ["O", 0.0649, 0.0501, 0.4617], ["O", 0.0012, 0.6511, 0.5545], ["Mg", 0.5992, 0.6865, 0.5061], ["Mg", 0.9783, 0.3714, 0.8308], ["O", 0.5912, 0.2508, 0.5213], ["Mg", 0.6231, 0.8835, 0.9242], ["O", 0.7746, 0.1188, 0.5164], ["Mg", 0.7521, 0.7462, 0.7301], ["O", 0.6443, 0.6373, 0.7888], ["Mg", 0.3223, 0.5203, 0.669], ["B", 0.3135, 0.308, 0.7164], ["B", 0.7713, 0.9796, 0.6008], ["O", 0.2172, 0.1925, 0.644], ["O", 0.5104, 0.9728, 0.751], ["Mg", 0.8513, 0.545, 0.5605], ["O", 0.9028, 0.6661, 0.7452], ["O", 0.6284, 0.2132, 0.7493], ["O", 0.7471, 0.3505, 0.6428], ["O", 0.5255, 0.0357, 0.8971], ["O", 0.2578, 0.7034, 0.9011], ["O", 0.9725, 0.2461, 0.7836], ["O", 0.2291, 0.5619, 0.957], ["B", 0.8752, 0.1699, 0.7811], ["O", 0.1366, 0.9911, 0.6436], ["B", 0.9959, 0.7553, 0.5306], ["O", 0.355, 0.2506, 0.5697], ["O", 0.5381, 0.5377, 0.4728], ["O", 0.0307, 0.5488, 0.4683], ["O", 0.929, 0.7401, 0.8703], ["O", 0.4473, 0.5768, 0.6291], ["O", 0.872, 0.8779, 0.9875], ["B", 0.9443, 0.3789, 0.6047], ["O", 0.2076, 0.6656, 0.4506], ["O", 0.7933, 0.1381, 0.8111], ["O", 0.8317, 0.9374, 0.8677], ["B", 0.0984, 0.6556, 0.4711], ["O", 0.0915, 0.9464, 0.8837], ["O", 0.9332, 0.5223, 0.8003], ["O", 0.0577, 0.7551, 0.4925], ["O", 0.5148, 0.1151, 0.8266], ["O", 0.2312, 0.1737, 0.8846], ["O", 0.1569, 0.3468, 0.8429], ["O", 0.6926, 0.9307, 0.5678], ["O", 0.1907, 0.8706, 0.5868], ["Mg", 0.1502, 0.2478, 0.5896], ["O", 0.705, 0.0182, 0.9566], ["B", 0.4443, 0.9356, 0.5049], ["O", 0.3528, 0.0024, 0.5243], ["O", 0.9865, 0.9485, 0.7793], ["Mg", 0.0932, 0.7762, 0.9056], ["B", 0.2982, 0.602, 0.9226], ["Mg", 0.3465, 0.7707, 0.8491], ["B", 0.6576, 0.2797, 0.6413], ["B", 0.1513, 0.1033, 0.664], ["O", 0.7103, 0.9269, 0.6348], ["Mg", 0.6376, 0.1581, 0.9281], ["Mg", 0.3869, 0.1649, 0.6252], ["O", 0.3639, 0.8661, 0.4349], ["Mg", 0.5806, 0.4365, 0.5256], ["O", 0.8688, 0.0954, 0.7443], ["O", 0.557, 0.7786, 0.7196], ["O", 0.6244, 0.4347, 0.8741], ["Mg", 0.8559, 0.121, 0.8673], ["O", 0.0116, 0.1901, 0.9596], ["B", 0.6653, 0.3312, 0.7573], ["O", 0.8695, 0.0487, 0.5976], ["O", 0.536, 0.7449, 0.9521], ["O", 0.6929, 0.6269, 0.6861], ["Mg", 0.5212, 0.2738, 0.7055], ["B", 0.2322, 0.9493, 0.6168], ["O", 0.4941, 0.2124, 0.956], ["O", 0.3987, 0.5374, 0.9097], ["O", 0.3735, 0.217, 0.7374], ["O", 0.7737, 0.9052, 0.7583], ["O", 0.3915, 0.5755, 0.7203], ["B", 0.1785, 0.6834, 0.8051], ["O", 0.5112, 0.6688, 0.8495], ["O", 0.367, 0.3458, 0.6796], ["B", 0.5172, 0.8484, 0.7516], ["O", 0.6924, 0.2212, 0.4577], ["B", 0.7365, 0.3788, 0.8822], ["O", 0.3245, 0.6538, 0.5729], ["B", 0.8774, 0.9723, 0.7602], ["Mg", 0.5645, 0.5796, 0.7328], ["Mg", 0.5523, 0.7053, 0.6591], ["O", 0.4775, 0.8236, 0.5184], ["B", 0.6875, 0.1947, 0.4999], ["O", 0.0181, 0.2025, 0.8713], ["B", 0.8274, 0.8167, 0.8791], ["O", 0.5097, 0.0052, 0.4736], ["O", 0.1073, 0.6293, 0.7735], ["Mg", 0.1786, 0.0777, 0.5051], ["O", 0.9459, 0.505, 0.6184], ["O", 0.7396, 0.2529, 0.8906], ["B", 0.1368, 0.2451, 0.8669], ["O", 0.1625, 0.7929, 0.8239], ["O", 0.8762, 0.9052, 0.441], ["O", 0.145, 0.5509, 0.6472], ["O", 0.3815, 0.9533, 0.8494]]}, "structure_after_r2scan": {"lattice_angstrom": [[10.88, 0.0, 0.0], [0.0, 10.88, 0.0], [0.0, 0.0, 31.995]], "sites_fractional": [["Si", 0.9932, 0.9878, 0.4243], ["Si", 0.2864, 0.2673, 0.4304], ["Si", 0.979, 0.483, 0.4259], ["Si", 0.2695, 0.7581, 0.4154], ["Si", 0.4686, 0.9678, 0.4253], ["Si", 0.7792, 0.2773, 0.422], ["Si", 0.4896, 0.4839, 0.4288], ["Si", 0.7744, 0.79, 0.4293], ["Si", 0.1314, 0.3731, 0.3883], ["Si", 0.3778, 0.1252, 0.3842], ["Si", 0.1224, 0.8734, 0.3802], ["Si", 0.3902, 0.6202, 0.3806], ["Si", 0.6297, 0.381, 0.3834], ["Si", 0.8837, 0.1287, 0.3826], ["Si", 0.6273, 0.8788, 0.3845], ["Si", 0.8724, 0.6319, 0.3864], ["Si", 0.0076, 0.254, 0.3409], ["Si", 0.2503, 0.0028, 0.3402], ["Si", 0.9977, 0.7474, 0.3397], ["Si", 0.2511, 0.4986, 0.3415], ["Si", 0.5041, 0.2507, 0.341], ["Si", 0.7515, 0.0054, 0.3409], ["Si", 0.5075, 0.7521, 0.3395], ["Si", 0.7507, 0.5068, 0.3407], ["Si", 0.125, 0.125, 0.2975], ["Si", 0.375, 0.375, 0.2975], ["Si", 0.125, 0.625, 0.2975], ["Si", 0.375, 0.875, 0.2975], ["Si", 0.625, 0.125, 0.2975], ["Si", 0.875, 0.375, 0.2975], ["Si", 0.625, 0.625, 0.2975], ["Si", 0.875, 0.875, 0.2975], ["Si", 0.0, 0.0, 0.255], ["Si", 0.25, 0.25, 0.255], ["Si", 0.0, 0.5, 0.255], ["Si", 0.25, 0.75, 0.255], ["Si", 0.5, 0.0, 0.255], ["Si", 0.75, 0.25, 0.255], ["Si", 0.5, 0.5, 0.255], ["Si", 0.75, 0.75, 0.255], ["Si", 0.125, 0.375, 0.2125], ["Si", 0.375, 0.125, 0.2125], ["Si", 0.125, 0.875, 0.2125], ["Si", 0.375, 0.625, 0.2125], ["Si", 0.625, 0.375, 0.2125], ["Si", 0.875, 0.125, 0.2125], ["Si", 0.625, 0.875, 0.2125], ["Si", 0.875, 0.625, 0.2125], ["Si", 0.0, 0.25, 0.17], ["Si", 0.25, 0.0, 0.17], ["Si", 0.0, 0.75, 0.17], ["Si", 0.25, 0.5, 0.17], ["Si", 0.5, 0.25, 0.17], ["Si", 0.75, 0.0, 0.17], ["Si", 0.5, 0.75, 0.17], ["Si", 0.75, 0.5, 0.17], ["Si", 0.125, 0.125, 0.1275], ["Si", 0.375, 0.375, 0.1275], ["Si", 0.125, 0.625, 0.1275], ["Si", 0.375, 0.875, 0.1275], ["Si", 0.625, 0.125, 0.1275], ["Si", 0.875, 0.375, 0.1275], ["Si", 0.625, 0.625, 0.1275], ["Si", 0.875, 0.875, 0.1275], ["Si", 0.001, 0.9985, 0.0835], ["Si", 0.2424, 0.2554, 0.0849], ["Si", 0.9998, 0.5011, 0.0841], ["Si", 0.2481, 0.7491, 0.0837], ["Si", 0.5004, 0.0029, 0.086], ["Si", 0.7466, 0.2494, 0.0845], ["Si", 0.5028, 0.4996, 0.084], ["Si", 0.7483, 0.7485, 0.0855], ["Si", 0.1189, 0.3775, 0.0387], ["Si", 0.3674, 0.125, 0.0458], ["Si", 0.1168, 0.865, 0.0388], ["Si", 0.3793, 0.6264, 0.0417], ["Si", 0.6214, 0.37, 0.0394], ["Si", 0.874, 0.1275, 0.0425], ["Si", 0.6274, 0.8786, 0.0441], ["Si", 0.8657, 0.6188, 0.0422], ["Si", 0.9732, 0.2657, 0.9972], ["Si", 0.2676, 0.9795, 0.0038], ["Si", 0.9637, 0.7562, 0.9971], ["Si", 0.2719, 0.4846, 0.0005], ["Si", 0.4648, 0.2659, 0.0016], ["Si", 0.7723, 0.9801, 0.0014], ["Si", 0.4831, 0.779, 0.002], ["Si", 0.766, 0.4752, 0.9974], ["O", 0.3089, 0.6275, 0.8189], ["O", 0.439, 0.4448, 0.5729], ["O", 0.3869, 0.3773, 0.4392], ["Mg", 0.3746, 0.8142, 0.5748], ["O", 0.7281, 0.75, 0.9016], ["O", 0.2375, 0.0364, 0.9581], ["O", 0.5423, 0.186, 0.6422], ["Mg", 0.1572, 0.5781, 0.589], ["O", 0.2118, 0.3398, 0.7474], ["Mg", 0.7779, 0.5063, 0.8126], ["O", 0.1096, 0.1345, 0.7009], ["O", 0.2784, 0.204, 0.4767], ["O", 0.0824, 0.108, 0.5548], ["Mg", 0.7821, 0.4507, 0.6747], ["Mg", 0.3922, 0.0369, 0.7759], ["B", 0.4753, 0.0101, 0.8571], ["O", 0.2266, 0.066, 0.7968], ["O", 0.9855, 0.6913, 0.9513], ["B", 0.9971, 0.5824, 0.7827], ["O", 0.8856, 0.3629, 0.5615], ["O", 0.3674, 0.3738, 0.9887], ["B", 0.5791, 0.6824, 0.8068], ["Mg", 0.5893, 0.618, 0.9217], ["B", 0.6452, 0.8488, 0.6001], ["Mg", 0.0498, 0.3005, 0.7212], ["Mg", 0.3048, 0.4913, 0.7768], ["O", 0.722, 0.5346, 0.9526], ["Mg", 0.5647, 0.2657, 0.8183], ["Mg", 0.6655, 0.0321, 0.767], ["O", 0.5471, 0.7811, 0.6046], ["O", 0.94, 0.8452, 0.5433], ["Mg", 0.2789, 0.2474, 0.8009], ["O", 0.4116, 0.3668, 0.8108], ["O", 0.7227, 0.7755, 0.4769], ["B", 0.3371, 0.364, 0.5711], ["O", 0.6824, 0.5693, 0.5446], ["O", 0.221, 0.4049, 0.5768], ["Mg", 0.4577, 0.4771, 0.856], ["Mg", 0.9755, 0.8277, 0.8211], ["Mg", 0.8062, 0.9229, 0.5082], ["O", 0.5245, 0.7855, 0.7901], ["O", 0.966, 0.433, 0.6926], ["B", 0.4109, 0.5543, 0.5981], ["Mg", 0.0352, 0.9523, 0.5828], ["O", 0.8721, 0.3742, 0.9838], ["Mg", 0.8576, 0.5929, 0.915], ["Mg", 0.2081, 0.9623, 0.847], ["O", 0.3778, 0.8822, 0.9929], ["Mg", 0.4291, 0.1686, 0.5113], ["Mg", 0.3649, 0.1132, 0.9253], ["O", 0.3515, 0.9477, 0.6213], ["Mg", 0.0967, 0.0647, 0.7567], ["O", 0.8133, 0.4406, 0.8706], ["B", 0.0196, 0.4805, 0.6572], ["O", 0.6998, 0.363, 0.7875], ["Mg", 0.9081, 0.173, 0.5603], ["O", 0.6438, 0.377, 0.714], ["O", 0.8781, 0.3791, 0.4415], ["O", 0.9937, 0.2701, 0.6173], ["Mg", 0.0936, 0.0729, 0.9233], ["O", 0.0618, 0.0391, 0.464], ["O", 0.0037, 0.6384, 0.5604], ["Mg", 0.5974, 0.6823, 0.506], ["Mg", 0.9841, 0.3279, 0.8275], ["O", 0.5966, 0.2435, 0.5236], ["Mg", 0.6292, 0.8875, 0.9263], ["O", 0.7805, 0.1112, 0.5195], ["Mg", 0.7757, 0.7068, 0.7377], ["O", 0.6642, 0.6194, 0.7827], ["Mg", 0.3174, 0.5043, 0.6782], ["B", 0.3038, 0.2839, 0.7235], ["B", 0.782, 0.9521, 0.6], ["O", 0.2287, 0.1678, 0.6387], ["O", 0.5132, 0.9518, 0.7443], ["Mg", 0.8495, 0.5408, 0.5578], ["O", 0.9251, 0.6796, 0.7733], ["O", 0.61, 0.198, 0.7523], ["O", 0.7157, 0.3342, 0.6298], ["O", 0.5267, 0.0273, 0.8965], ["O", 0.252, 0.7044, 0.9039], ["O", 0.9787, 0.2184, 0.7736], ["O", 0.2371, 0.5491, 0.9556], ["B", 0.8742, 0.148, 0.7749], ["O", 0.1435, 0.9734, 0.6504], ["B", 0.0071, 0.7418, 0.5359], ["O", 0.3584, 0.2395, 0.5663], ["O", 0.5375, 0.531, 0.4745], ["O", 0.0252, 0.5557, 0.4691], ["O", 0.9189, 0.712, 0.8689], ["O", 0.4526, 0.5582, 0.6381], ["O", 0.8718, 0.874, 0.9869], ["B", 0.9354, 0.3657, 0.6005], ["O", 0.2073, 0.6623, 0.4492], ["O", 0.8009, 0.1254, 0.8078], ["O", 0.8221, 0.9065, 0.8577], ["B", 0.1054, 0.6528, 0.4735], ["O", 0.0718, 0.9325, 0.8852], ["O", 0.9476, 0.4725, 0.7944], ["O", 0.087, 0.7432, 0.5021], ["O", 0.5032, 0.0883, 0.8243], ["O", 0.231, 0.146, 0.8831], ["O", 0.1612, 0.3166, 0.8405], ["O", 0.6971, 0.918, 0.5668], ["O", 0.1816, 0.8446, 0.5925], ["Mg", 0.1514, 0.2385, 0.5895], ["O", 0.7119, 0.0208, 0.9562], ["B", 0.4396, 0.9315, 0.5072], ["O", 0.3523, 0.0005, 0.5279], ["O", 0.9813, 0.9354, 0.7698], ["Mg", 0.0815, 0.7658, 0.9054], ["B", 0.3016, 0.6046, 0.9235], ["Mg", 0.3821, 0.7376, 0.8601], ["B", 0.6302, 0.2595, 0.6331], ["B", 0.1602, 0.0957, 0.664], ["O", 0.7317, 0.8784, 0.6319], ["Mg", 0.6383, 0.1577, 0.9267], ["Mg", 0.3849, 0.1224, 0.614], ["O", 0.3604, 0.8647, 0.4359], ["Mg", 0.5839, 0.4309, 0.5276], ["O", 0.8457, 0.0794, 0.7384], ["O", 0.5457, 0.7492, 0.7161], ["O", 0.6032, 0.3683, 0.8705], ["Mg", 0.8604, 0.0869, 0.865], ["O", 0.0167, 0.1925, 0.9572], ["B", 0.6607, 0.3147, 0.7513], ["O", 0.8741, 0.0289, 0.5996], ["O", 0.5384, 0.757, 0.955], ["O", 0.7134, 0.6074, 0.6894], ["Mg", 0.5044, 0.2418, 0.7034], ["B", 0.2293, 0.92, 0.6222], ["O", 0.493, 0.2037, 0.9559], ["O", 0.4144, 0.5617, 0.909], ["O", 0.3659, 0.1865, 0.7415], ["O", 0.7719, 0.8817, 0.7511], ["O", 0.3947, 0.5434, 0.7299], ["B", 0.1962, 0.6747, 0.8091], ["O", 0.5467, 0.6449, 0.8462], ["O", 0.3497, 0.3281, 0.6873], ["B", 0.5266, 0.8269, 0.7476], ["O", 0.702, 0.2198, 0.4608], ["B", 0.7271, 0.3475, 0.8782], ["O", 0.3311, 0.6365, 0.5819], ["B", 0.8707, 0.9553, 0.7517], ["Mg", 0.5686, 0.5569, 0.7294], ["Mg", 0.5755, 0.6926, 0.6582], ["O", 0.4709, 0.8174, 0.5194], ["B", 0.6956, 0.1893, 0.5026], ["O", 0.017, 0.1796, 0.867], ["B", 0.8206, 0.7938, 0.8764], ["O", 0.5029, 0.0035, 0.4755], ["O", 0.1273, 0.5916, 0.7844], ["Mg", 0.1801, 0.0744, 0.5048], ["O", 0.931, 0.4813, 0.6227], ["O", 0.7592, 0.2283, 0.8893], ["B", 0.1391, 0.2152, 0.8644], ["O", 0.1553, 0.7858, 0.822], ["O", 0.8777, 0.8986, 0.4423], ["O", 0.1347, 0.5247, 0.6513], ["O", 0.3872, 0.9201, 0.8529]]}, "definitions": "The barrier for holes is the channel's valence edge less the insulator's, and that for electrons is the insulator's conduction edge less the channel's. By our own rule, the glass's valence edge passes over one filled level for every 20 anions, which in oxides usually puts it 0.2 to 0.7 eV under the highest, and with nitrogen can put it further. Its conduction edge passes over up to as many empty levels that are spread over fewer than ten atoms.", "run_times": ["r²SCAN and HSE06 on the channel's crystal in our DFT code (8 atoms): 26 s on 16 vCPUs (Intel Xeon).", "melt, quench and vibrations of the glass with PET-MAD, 6 runs (132 atoms): 3,853 to 4,611 s each on 4 vCPUs (AMD EPYC).", "r²SCAN relaxation of the glass in our DFT code, 6 runs (132 atoms): 146 to 517 s each on 16 vCPUs (AMD EPYC, Intel Xeon).", "levels of the glass in our DFT code, once with HSE06 and twice with dielectric-dependent PBE0, 6 runs (132 atoms): 343 to 592 s each on 16 vCPUs (Intel Xeon).", "melt and quench of the insulator on the channel with PET-MAD, 10 runs (247 atoms): 493 to 1,513 s each on 16 vCPUs (AMD EPYC, Intel Xeon).", "r²SCAN relaxation of the stack in our DFT code, 10 runs (247 atoms): 98 to 249 s each on 16 vCPUs (AMD EPYC, Intel Xeon)."]}